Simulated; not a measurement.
{"formula": "HgZnTe2", "space_group": "I-42d", "property": "Raman spectrum", "method": {"name": "harmonic modes at Γ, from force constants by displacements in r²SCAN+rVV10, and Born charges and Raman tensors by perturbation theory in r²SCAN, with Placzek's formula for a powder's areas at 532 nm and 300 K, off resonance", "program": "The DFT code, with our own scripts for the modes, their symmetries and their areas", "known_error": "In our tests on 40 insulators, half of 110 measured Raman lines were met within 1.4%, and nine in ten within 7%."}, "notes": ["Strongest means of largest area. Widths aren't calculated, and a narrow line may stand taller.", "Stability away from Γ wasn't calculated.", "The values leave out spin–orbit coupling.", "The remaining notes are on the crystal's structure and ground state.", "The ground state's two gaps alone don't show whether spin–orbit coupling has inverted the bands.", "Without spin–orbit coupling, a narrow gap in r²SCAN+rVV10 of a compound of Sb, Te, Hg or Tl can be too wide as well as too narrow.", "With spin–orbit coupling a gap in r²SCAN+rVV10 is usually too narrow, unless the bands are inverted, so it needn't be nearer the real one than the gap without."], "caution": "Some of these results are doubtful; see the notes after them.", "structure": {"cell": {"a": 6.312, "c": 12.513}, "sites": [["Hg", "4a", 0, 0, 0], ["Zn", "4b", 0, 0, 0.5], ["Te", "8d", 0.2757, 0.25, 0.125]], "relaxed_in": "r²SCAN+rVV10", "starting_structure": "a calculated one from the Open Quantum Materials Database"}, "values": {"lines_allowed_by_symmetry": 13, "strongest_line_cm-1": null, "strongest_line_percent_of_area": null, "strongest_line_efficiency_1e-9_per_cm_per_sr": null, "total_efficiency_1e-9_per_cm_per_sr": null, "lines": [{"frequency_cm-1": 25, "symmetry": "E", "area_percent_of_strongest": null, "kinetic_energy_and_motion": "Hg 69%, Te 26%"}, {"frequency_cm-1": 37, "symmetry": "B2", "area_percent_of_strongest": null, "kinetic_energy_and_motion": "Hg 42%, Te 34%, Zn 25%"}, {"frequency_cm-1": 38, "symmetry": "B1", "area_percent_of_strongest": null, "kinetic_energy_and_motion": "Hg 69%, Te 20%"}, {"frequency_cm-1": 55, "symmetry": "E", "area_percent_of_strongest": null, "kinetic_energy_and_motion": "Te 42%, Zn 35%, Hg 23%"}, {"frequency_cm-1": 109, "symmetry": "E", "area_percent_of_strongest": null, "kinetic_energy_and_motion": "Hg 45%, Te 37%, Zn 18%"}, {"frequency_cm-1": 127, "symmetry": "B1", "area_percent_of_strongest": null, "kinetic_energy_and_motion": "Te 46%, Hg 31%, Zn 23%"}, {"frequency_cm-1": 127, "symmetry": "A1", "area_percent_of_strongest": null, "kinetic_energy_and_motion": "Te 100%"}, {"frequency_cm-1": 129, "symmetry": "B2", "area_percent_of_strongest": null, "kinetic_energy_and_motion": "Te 72%, Hg 20%"}, {"frequency_cm-1": 133, "symmetry": "E", "area_percent_of_strongest": null, "kinetic_energy_and_motion": "Te 73%, Hg 24%"}, {"frequency_cm-1": 167, "symmetry": "E", "area_percent_of_strongest": null, "kinetic_energy_and_motion": "Zn 71%, Te 29%; stretches Zn–Te"}, {"frequency_cm-1": 176, "symmetry": "E", "area_percent_of_strongest": null, "kinetic_energy_and_motion": "Zn 56%, Te 44%; stretches Zn–Te"}, {"frequency_cm-1": 180, "symmetry": "B1", "area_percent_of_strongest": null, "kinetic_energy_and_motion": "Zn 66%, Te 34%; stretches Zn–Te"}, {"frequency_cm-1": 185, "symmetry": "B2", "area_percent_of_strongest": null, "kinetic_energy_and_motion": "Zn 55%, Te 45%; stretches Zn–Te"}], "optical_modes_by_where_symmetry_allows_them": {"Raman": "A1 + 3B1", "Raman and infrared": "3B2 + 6E", "neither Raman nor infrared": "2A2"}, "mean_electronic_permittivity": 10.34}, "ground_state": {"method": "r²SCAN+rVV10", "program": "dft", "energy_above_hull_meV_per_atom": 3, "magnetic_order": "none"}, "notes_on_the_results": {"notes": ["In r²SCAN+rVV10 the least direct gap is only 0.59 eV, which is too small for us to rely on a response of third order. So the lines' areas are unsettled, and nothing that rests on them counts as a value.", "Its lines under 50 cm⁻¹ aren't counted among the strongest, in the shares or in the efficiencies. They lie close to the laser's own line, and their areas go nearly as the inverse square of an unsure frequency. As calculated, and in percent of the strongest line above 50 cm⁻¹, those areas are 52 at 25, 553 at 37 and 7 at 38 cm⁻¹.", "By the unsettled areas, the line of largest area above 50 cm⁻¹, at 55 cm⁻¹ and of symmetry E, has an efficiency of 2298 × 10⁻⁹ per cm and steradian, and 43% of the area of all the transverse lines above 50 cm⁻¹. Together, they have 5399 in the same unit.", "The line at 127 cm⁻¹ is 84% as strong as the strongest, so a small error could make them change places.", "With a least direct gap of only 0.59 eV in r²SCAN+rVV10, the Raman strengths are rough, and in our test a gap of 1.2 eV gave ZnO the wrong strongest line. They grow fast as a gap narrows, so any error in the gap shows in them, and a laser of 2.33 eV that is near the real gap, or above it, gives other strengths, by resonance.", "Polar modes are given at their transverse frequencies, with only the Raman area that is scattered within about 15 cm⁻¹ of those. Their longitudinal and oblique waves scatter at other frequencies, up to 196 cm⁻¹, and are left out of the lines, the total and the shares."]}, "run_times": {"this_property": ["r²SCAN+rVV10 finite-difference Γ-point phonons with their ground state (8 atoms, 147 k-points): 53 s on 16 vCPUs (AMD EPYC).", "r²SCAN DFPT permittivity and Born charges with their ground state (8 atoms, 147 k-points, 147-point k-mesh for the density and further k-points of its own for the field's response): 79 s on 16 vCPUs (AMD EPYC).", "r²SCAN DFPT Raman tensors and χ⁽²⁾ with their ground state (8 atoms, 4×4×4 k-mesh, 7×7×7 k-mesh for the density and further k-points of its own for the field's response): 12 min on 16 vCPUs (AMD EPYC).", "Together these used 3.8 vCPU-hours."]}}